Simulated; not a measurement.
{"formula": "Ba3(BO3)(PO4)", "space_group": "P6_3mc", "property": "spin–orbit splittings at the band edges", "method": {"name": "r²SCAN with spin–orbit coupling", "program": "dft", "known_error": "In our tests on 11 semiconductors with no atom heavier than tellurium, r²SCAN's split-off energies were typically 5% under the measured ones (in Carrier and Wei, arXiv:cond-mat/0403409), while its gaps are usually too narrow, and its spin splittings have had only one test against measurement (Sakano et al., arXiv:1205.3005)."}, "notes": ["The bands, and so the gap, were made self-consistent with spin–orbit coupling, with no atom moved.", "The remaining notes are on the crystal's structure and ground state.", "The gap in r²SCAN is typically 20 to 30% too narrow, by our tests."], "values": {"r²SCAN_gap_without_the_coupling_eV": 3.87, "r²SCAN_gap_with_the_coupling_eV": 3.87, "valence_top_at": "Γ", "conduction_bottom_at": "Γ", "valence_spin_splitting_meV": 0, "conduction_spin_splitting_meV": 0, "conduction_spin_splitting_coefficient_α_eV_Å": "under 0.05"}, "structure": {"cell": {"a": 5.521, "c": 14.722}, "sites": [["Ba", "2a", 0, 0, 0], ["Ba", "2b", "1/3", "2/3", 0.1212], ["Ba", "2b", "1/3", "2/3", 0.8373], ["B", "2b", "1/3", "2/3", 0.4787], ["P", "2a", 0, 0, 0.2231], ["O", "2a", 0, 0, 0.3276], ["O", "6c", 0.1511, 0.8489, 0.6866], ["O", "6c", 0.4786, 0.5214, 0.478]], "relaxed_in": "r²SCAN", "starting_structure": "a calculated one from the Materials Project"}, "ground_state": {"method": "r²SCAN", "program": "dft", "energy_above_hull_meV_per_atom": 29, "magnetic_order": "none"}, "notes_on_the_results": {"notes": ["Without the coupling, neither edge is a threefold level that lies clear of the other bands, so no split-off energy is given.", "Spins at the valence edge: the band's two branches lie within 1 meV of each other. At Γ the level is fourfold, or nearly, so no one Rashba coefficient describes it.", "Spins at the conduction edge: the band's two branches lie within 1 meV of each other. Near Γ they have no splitting that is linear in k, or one with a coefficient under 0.05 eV Å."]}, "run_times": {"this_property": ["r²SCAN+SOC single point with band energies (24 atoms, 32 k-points, with a search for the band edges): 5.2 min on 16 vCPUs (AMD EPYC)."]}}